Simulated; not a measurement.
{"material": "Cu(111) on SrMoO₃(110) (cubic perovskite structure)", "family": "metal films on metallic oxides", "design": {"metal": "Cu(111)", "substrate": "SrMoO3(110)"}, "interface": "Cu(111) on SrMoO₃(110) (cubic perovskite structure)", "metal_structure": "fcc", "model": "A clean film on a clean face, at 0 K. It is strained to a common cell with at least six of its atoms to a layer, and never to a smaller one or a multiple of that, even where the two lattices match, so it usually meets the face at many different sites. The work of adhesion is the work to part them, or twice the metal's surface energy if that is less. The contact angle follows from it by the Young–Dupré equation.", "method": "r²SCAN+rVV10 with PAW at 450 eV, in the DFT code. The learned potential PET-MAD searched for the face's reconstruction and the film's placing, and DFT relaxed the lowest that it found, with the ceramic's lower half held and the film's outer layers rigid. There is no dipole correction. Each material's crystal and surface energy, and an insulator's band edges, were calculated once beforehand, and aren't among this design's timed runs.", "check_against_measurements": {"summary": "No measurement of wetting was found for these crystals, so the values are unchecked. On insulating oxides and halides, the same method's changes were 0.73 J/m² off, against 0.84 for predicting none.", "properties": {}}, "warnings": ["This face is polar, so half of its outermost plane was moved to the slab's other side. A real one may be compensated otherwise."], "caution": "Some of these results are doubtful; see the notes after them.", "work_of_adhesion_J_per_m2": 1.42, "work_to_part_J_per_m2": 1.42, "work_to_part_before_sides_relax_J_per_m2": 1.82, "work_to_part_by_PET_MAD_J_per_m2": 0.95, "given_back_as_sides_relax_J_per_m2": {"film": 0.08, "ceramic": 0.32}, "contact_angle_degrees": 104, "metal_surface_energy_J_per_m2": 1.85, "ceramic_surface_energy_mean_of_both_faces_J_per_m2": 1.74, "first_layer_above_highest_ceramic_atom_angstrom": 1.71, "first_layer_to_nearest_ceramic_atom": {"Cu–O": {"least_angstrom": 1.96, "mean_angstrom": 2.6, "film_atoms": 16, "film_atoms_near_the_least": 6, "near_means_within_angstrom": 0.35}, "Cu–Mo": {"least_angstrom": 2.66, "mean_angstrom": 3.29, "film_atoms": 16, "film_atoms_near_the_least": 4, "near_means_within_angstrom": 0.35}, "Cu–Sr": {"least_angstrom": 2.98, "mean_angstrom": 3.4, "film_atoms": 16, "film_atoms_near_the_least": 7, "near_means_within_angstrom": 0.35}}, "in_the_top_angstrom_of_a_cell_of_the_bare_face": "1 O", "area_angstrom2": 88.8, "film_principal_strains": [0.0329, -0.0219], "angle_as_laid_between_film_shortest_in_plane_bond_and_face_shortest_repeat_degrees": 15.8, "k_mesh": [4, 2, 1], "crystals": ["SrMoO₃ is indexed in Pm-3m, with a = 3.961 Å, as DFT relaxed it. It started from the Materials Project's entry mp-18747, which PET-MAD relaxed first."], "structure_relaxed_by_PET_MAD": {"cell_angstrom": [[-5.602, 3.961, 0.0], [-5.602, -11.883, 0.0], [0.0, 0.0, 26.569]], "elements": ["O", "O", "O", "O", "Mo", "Mo", "Mo", "Mo", "O", "O", "O", "O", "Sr", "Sr", "Sr", "Sr", "O", "O", "O", "O", "O", "O", "O", "O", "Mo", "Mo", "Mo", "Mo", "O", "O", "O", "O", "Sr", "Sr", "Sr", "Sr", "O", "O", "O", "O", "O", "O", "O", "O", "Sr", "Sr", "Sr", "Sr", "Mo", "Mo", "Mo", "Mo", "O", "O", "O", "O", "O", "O", "O", "O", "Cu", "Cu", "Cu", "Cu", "Cu", "Cu", "Cu", "Cu", "Cu", "Cu", "Cu", "Cu", "Cu", "Cu", "Cu", "Cu", "Cu", "Cu", "Cu", "Cu", "Cu", "Cu", "Cu", "Cu", "Cu", "Cu", "Cu", "Cu", "Cu", "Cu", "Cu", "Cu", "Cu", "Cu", "Cu", "Cu", "Cu", "Cu", "Cu", "Cu", "Cu", "Cu", "Cu", "Cu", "Cu", "Cu", "Cu", "Cu", "Cu", "Cu", "Cu", "Cu", "Cu", "Cu", "Cu", "Cu", "Cu", "Cu", "Cu", "Cu", "Cu", "Cu", "Cu", "Cu"], "positions_angstrom": [[-9.576, -7.921, 5.5], [-3.975, -7.921, 5.5], [-3.975, 0.001, 5.5], [-3.975, -3.96, 5.5], [-5.446, -7.919, 6.559], [-5.446, -3.958, 6.559], [-11.047, -7.919, 6.559], [-5.446, 0.002, 6.559], [-5.625, -5.941, 6.553], [-5.625, -1.98, 6.553], [-5.625, -9.902, 6.553], [-5.625, 1.981, 6.553], [-8.319, -5.94, 6.534], [-8.319, -1.979, 6.534], [-8.319, -9.901, 6.534], [-2.717, -1.979, 6.534], [-10.04, -7.923, 8.249], [-4.439, -7.923, 8.249], [-4.439, -0.001, 8.249], [-4.439, -3.962, 8.249], [-7.156, -7.921, 7.737], [-7.156, -3.96, 7.737], [-1.554, 0.001, 7.737], [-7.156, 0.001, 7.737], [-8.402, -7.922, 9.346], [-8.402, -3.961, 9.346], [-2.801, -0.0, 9.346], [-2.801, -3.961, 9.346], [-8.402, -5.942, 9.346], [-2.801, -5.942, 9.346], [-2.801, 1.98, 9.346], [-2.801, -1.981, 9.346], [-5.602, -5.942, 9.346], [-5.602, -1.98, 9.346], [-5.602, -9.902, 9.346], [-5.602, 1.98, 9.346], [-6.758, -7.912, 10.493], [-6.793, -3.965, 10.542], [-1.193, -0.017, 10.551], [-6.749, -0.002, 10.463], [-9.632, -7.922, 10.918], [-4.023, -7.929, 10.929], [-4.035, 0.016, 10.935], [-4.025, -3.953, 10.914], [-8.355, -5.927, 12.079], [-2.775, -5.981, 12.074], [-2.796, 1.964, 12.111], [-2.787, -1.933, 12.069], [-5.625, -7.934, 12.16], [-5.59, -3.957, 12.143], [0.003, 0.014, 12.179], [-5.652, 0.013, 12.167], [-5.556, -5.943, 12.077], [-5.581, -1.975, 12.085], [-5.57, -9.897, 12.084], [-5.577, 1.982, 12.144], [-7.318, -7.934, 13.075], [-7.218, -3.978, 13.213], [-1.649, 0.013, 13.227], [-7.37, 0.012, 12.998], [-11.041, -9.665, 14.842], [-14.306, -6.365, 15.091], [-11.806, -7.158, 14.85], [-12.858, -11.371, 14.871], [-10.35, -12.103, 14.807], [-13.571, -8.861, 14.949], [-12.15, -13.789, 15.013], [-15.36, -10.604, 14.917], [-13.94, -15.54, 14.869], [-17.071, -12.338, 14.844], [-14.71, -13.023, 14.99], [-15.694, -17.264, 14.862], [-13.258, -18.043, 15.091], [-16.3, -14.834, 14.833], [-15.048, -19.737, 14.769], [-18.131, -16.498, 14.89], [-12.105, -8.581, 16.957], [-9.693, -9.29, 16.996], [-12.78, -6.097, 16.949], [-13.854, -10.312, 16.922], [-11.414, -11.051, 16.915], [-14.563, -7.85, 17.003], [-13.185, -12.765, 16.98], [-10.712, -13.506, 16.977], [-14.904, -14.525, 16.953], [-12.476, -15.266, 16.965], [-15.655, -12.017, 16.992], [-16.684, -16.235, 16.943], [-14.244, -16.97, 16.989], [-17.346, -13.778, 16.958], [-15.965, -18.719, 16.913], [-13.534, -19.496, 16.988], [-13.122, -7.531, 19.013], [-10.671, -8.274, 19.013], [-8.22, -9.016, 19.013], [-14.872, -9.264, 19.013], [-12.421, -10.006, 19.013], [-9.97, -10.749, 19.013], [-14.172, -11.739, 19.013], [-11.721, -12.482, 19.013], [-15.922, -13.472, 19.013], [-13.472, -14.215, 19.013], [-11.021, -14.958, 19.013], [-17.673, -15.205, 19.013], [-15.222, -15.948, 19.013], [-12.771, -16.691, 19.013], [-16.973, -17.681, 19.013], [-14.522, -18.424, 19.013], [-11.021, -9.676, 21.069], [-14.172, -6.458, 21.069], [-11.721, -7.201, 21.069], [-12.771, -11.409, 21.069], [-10.321, -12.152, 21.069], [-13.472, -8.934, 21.069], [-12.071, -13.885, 21.069], [-15.222, -10.667, 21.069], [-13.822, -15.618, 21.069], [-16.973, -12.4, 21.069], [-14.522, -13.142, 21.069], [-15.572, -17.351, 21.069], [-13.122, -18.093, 21.069], [-16.272, -14.875, 21.069], [-14.872, -19.826, 21.069], [-18.023, -16.608, 21.069]]}, "structure_relaxed_by_DFT": {"cell_angstrom": [[-5.602, 3.961, 0.0], [-5.602, -11.883, 0.0], [0.0, 0.0, 26.569]], "elements": ["O", "O", "O", "O", "Mo", "Mo", "Mo", "Mo", "O", "O", "O", "O", "Sr", "Sr", "Sr", "Sr", "O", "O", "O", "O", "O", "O", "O", "O", "Mo", "Mo", "Mo", "Mo", "O", "O", "O", "O", "Sr", "Sr", "Sr", "Sr", "O", "O", "O", "O", "O", "O", "O", "O", "Sr", "Sr", "Sr", "Sr", "Mo", "Mo", "Mo", "Mo", "O", "O", "O", "O", "O", "O", "O", "O", "Cu", "Cu", "Cu", "Cu", "Cu", "Cu", "Cu", "Cu", "Cu", "Cu", "Cu", "Cu", "Cu", "Cu", "Cu", "Cu", "Cu", "Cu", "Cu", "Cu", "Cu", "Cu", "Cu", "Cu", "Cu", "Cu", "Cu", "Cu", "Cu", "Cu", "Cu", "Cu", "Cu", "Cu", "Cu", "Cu", "Cu", "Cu", "Cu", "Cu", "Cu", "Cu", "Cu", "Cu", "Cu", "Cu", "Cu", "Cu", "Cu", "Cu", "Cu", "Cu", "Cu", "Cu", "Cu", "Cu", "Cu", "Cu", "Cu", "Cu", "Cu", "Cu", "Cu", "Cu"], "positions_angstrom": [[-9.576, -7.921, 5.5], [-3.975, -7.921, 5.5], [-3.975, 0.001, 5.5], [-3.975, -3.96, 5.5], [-5.446, -7.919, 6.559], [-5.446, -3.958, 6.559], [-11.047, -7.919, 6.559], [-5.446, 0.002, 6.559], [-5.625, -5.941, 6.553], [-5.625, -1.98, 6.553], [-5.625, -9.902, 6.553], [-5.625, 1.981, 6.553], [-8.319, -5.94, 6.534], [-8.319, -1.979, 6.534], [-8.319, -9.901, 6.534], [-2.717, -1.979, 6.534], [-10.04, -7.923, 8.249], [-4.439, -7.923, 8.249], [-4.439, -0.001, 8.249], [-4.439, -3.962, 8.249], [-7.156, -7.921, 7.737], [-7.156, -3.96, 7.737], [-1.554, 0.001, 7.737], [-7.156, 0.001, 7.737], [-8.402, -7.922, 9.346], [-8.402, -3.961, 9.346], [-2.801, 0.0, 9.346], [-2.801, -3.961, 9.346], [-8.402, -5.942, 9.346], [-2.801, -5.942, 9.346], [-2.801, 1.98, 9.346], [-2.801, -1.981, 9.346], [-5.602, -5.942, 9.346], [-5.602, -1.98, 9.346], [-5.602, -9.902, 9.346], [-5.602, 1.98, 9.346], [-6.759, -7.921, 10.432], [-6.786, -3.962, 10.484], [-1.183, -0.009, 10.494], [-6.764, 0.006, 10.406], [-9.611, -7.934, 10.944], [-4.012, -7.925, 10.958], [-4.039, 0.004, 10.96], [-4.016, -3.954, 10.936], [-8.354, -5.935, 12.075], [-2.771, -5.965, 12.068], [-2.788, 1.938, 12.082], [-2.766, -1.927, 12.037], [-5.583, -7.933, 12.185], [-5.57, -3.96, 12.131], [0.063, 0.006, 12.194], [-5.602, -0.0, 12.211], [-5.522, -5.947, 12.04], [-5.552, -1.974, 12.054], [-5.487, -9.906, 12.063], [-5.516, 1.979, 12.121], [-7.291, -7.972, 12.96], [-7.193, -3.976, 13.135], [-1.596, 0.018, 13.142], [-7.338, 0.034, 12.908], [-11.066, -9.646, 14.797], [-14.321, -6.338, 15.028], [-11.843, -7.122, 14.81], [-12.865, -11.359, 14.808], [-10.358, -12.086, 14.728], [-13.59, -8.858, 14.908], [-12.159, -13.775, 14.961], [-15.359, -10.608, 14.838], [-13.959, -15.518, 14.82], [-17.074, -12.333, 14.807], [-14.701, -13.02, 14.943], [-15.712, -17.237, 14.786], [-13.288, -18.012, 15.042], [-16.331, -14.818, 14.789], [-15.075, -19.721, 14.728], [-18.162, -16.469, 14.822], [-12.115, -8.567, 16.886], [-9.711, -9.271, 16.933], [-12.798, -6.083, 16.875], [-13.86, -10.31, 16.857], [-11.417, -11.044, 16.841], [-14.571, -7.827, 16.937], [-13.187, -12.76, 16.915], [-10.71, -13.496, 16.904], [-14.918, -14.507, 16.898], [-12.483, -15.254, 16.888], [-15.662, -12.002, 16.925], [-16.699, -16.22, 16.875], [-14.256, -16.95, 16.928], [-17.359, -13.766, 16.884], [-15.983, -18.691, 16.848], [-13.552, -19.481, 16.914], [-13.137, -7.534, 18.932], [-10.686, -8.276, 18.932], [-8.236, -9.019, 18.932], [-14.888, -9.266, 18.932], [-12.437, -10.009, 18.932], [-9.986, -10.752, 18.932], [-14.187, -11.742, 18.932], [-11.737, -12.485, 18.932], [-15.938, -13.475, 18.932], [-13.487, -14.218, 18.932], [-11.036, -14.96, 18.932], [-17.688, -15.208, 18.932], [-15.238, -15.95, 18.932], [-12.787, -16.693, 18.932], [-16.988, -17.683, 18.932], [-14.538, -18.426, 18.932], [-11.036, -9.679, 20.988], [-14.187, -6.461, 20.988], [-11.737, -7.203, 20.988], [-12.787, -11.412, 20.988], [-10.336, -12.155, 20.988], [-13.487, -8.936, 20.988], [-12.087, -13.888, 20.988], [-15.238, -10.669, 20.988], [-13.837, -15.62, 20.988], [-16.988, -12.402, 20.988], [-14.538, -13.145, 20.988], [-15.588, -17.353, 20.988], [-13.137, -18.096, 20.988], [-16.288, -14.878, 20.988], [-14.888, -19.829, 20.988], [-18.038, -16.611, 20.988]]}, "notes_on_the_results": {"known_limit": "There is no Hubbard U, and no spin unless the metal is a magnet, so the oxide's metal ions at the cut face may be poorly described. "}, "run_times": ["search of a film's placings with PET-MAD (124 atoms): 107 s on 16 vCPUs (AMD EPYC).", "r²SCAN+rVV10 relaxation of a slab, 5 runs (60 to 124 atoms): 25 to 557 s each on 16 vCPUs (AMD EPYC, Intel Xeon)."]}